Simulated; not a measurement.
{"formula": "CsB5O8", "space_group": "P2_1/c", "property": "surface energy and band edges", "of": {"face": "(0 0 1)", "termination": "half a plane of O, with 2 O at 0.18 Å, half a plane of B at 0.59 Å, B at 0.69 Å, half a plane of B at 1.01 Å, half a plane of O at 1.58 Å and O at 1.70 Å beneath it as cut"}, "method": {"name": "r²SCAN on a slab, with HSE06 for the band edges that are marked so", "program": "dft", "known_error": "In our tests on ten faces, ionisation energies were on average 0.4 eV off in HSE06 and 0.8 in r²SCAN, and up to 1.1 and 1.7 too low (MgO), and seven faces' affinities 0.3 and 0.4 eV off on average, and up to 0.9 and 1.2; the surface energy is untested."}, "notes": ["The band edges are the crystal's own, and leave out the face's states in the gap.", "The cut isn't flat, but goes round some atoms.", "The cut breaks 14.5 Cs–O (3.19 to 3.64 Å) bonds per nm², for the two new faces together.", "The slab is bare and stoichiometric. A learned potential (PET-OMat) chose its cut and starting positions, from which r²SCAN relaxed it, with its middle held. A reconstruction may have been missed.", "The remaining notes are on the crystal's structure and ground state.", "The gap in r²SCAN is typically 20 to 30% too narrow, by our tests."], "caution": "Some of these results are doubtful; see the notes after them.", "values": {"surface_energy_J_per_m2": 0.2, "ionisation_energy_eV": 8.81, "electron_affinity_eV": 2.12, "ionisation_energy_hse06_eV": 9.67, "electron_affinity_hse06_eV": 1.86, "gap_at_face_eV": 6.02, "filled_surface_states_above_valence_top_eV": 0.68, "tensile_surface_stress_averaged_over_directions_N_per_m": 0.1, "outer_atoms_move_out_from_slab_middle_A": {"O": 0.0}}, "structure": {"cell": {"a": 7.127, "b": 9.652, "c": 11.428, "beta": 116.59}, "sites": [["Cs", "4e", 0.198, 0.0099, 0.2815], ["B", "4e", 0.0311, 0.7541, 0.0182], ["B", "4e", 0.2271, 0.0956, 0.628], ["B", "4e", 0.3333, 0.2176, 0.0229], ["B", "4e", 0.3544, 0.6883, 0.508], ["B", "4e", 0.3684, 0.5867, 0.3208], ["O", "4e", 0.0275, 0.1538, 0.5784], ["O", "4e", 0.1085, 0.192, 0.9446], ["O", "4e", 0.2376, 0.7045, 0.5757], ["O", "4e", 0.2509, 0.6382, 0.3809], ["O", "4e", 0.257, 0.5158, 0.2074], ["O", "4e", 0.3685, 0.1452, 0.5904], ["O", "4e", 0.4232, 0.1097, 0.125], ["O", "4e", 0.439, 0.2189, 0.9383]], "relaxed_in": "r²SCAN", "starting_structure": "a calculated one from the Materials Project", "slab": {"atoms": 168, "thickness_A": 30.7, "surface_cell": {"a": 7.13, "b": 9.65, "gamma": 90.0}}}, "ground_state": {"method": "r²SCAN", "program": "dft", "energy_above_hull_meV_per_atom": 0, "magnetic_order": "none"}, "notes_on_the_results": {"notes": ["The gap is wider than any in our tests, so the band edges may be off by more than in those."]}, "run_times": {"this_property": ["The learned potential PET-OMat, first guess at the structure, which DFT may not use (56 atoms): 17 s on 4 vCPUs (AMD EPYC).", "The learned potential PET-OMat, screening and relaxations of candidate slabs, 4 runs: from 9.3 min (at most 128 atoms, 1 face) to 28 min (at most 200 atoms, 5 faces) on 16 vCPUs (AMD EPYC), summing to 71 min.", "r²SCAN relaxation in a fixed cell, 6 runs (cell with vacuum): from 37 s (112 atoms, 4 k-points, 8 steps) to 2.7 min (168 atoms, 4 k-points, 6 steps) on 16 vCPUs, summing to 8.2 min.", "r²SCAN single point, 12 runs: from 6 s (56 atoms, 3×3×3 k-mesh) to 82 s (168 atoms, 9 k-points, cell with vacuum) on 16 vCPUs, summing to 7.0 min.", "r²SCAN single point with band energies, 4 runs: from 5 s (56 atoms, 12 k-points, bands at 1 k-point) to 2.1 min (168 atoms, 6 k-points, bands at 17 k-points, cell with vacuum) on 16 vCPUs (AMD EPYC), summing to 5.8 min.", "HSE06 single point (56 atoms, 12 k-points): 28 s on 32 vCPUs (Intel Xeon).", "HSE06 single point, 3 runs (112 atoms, cell with vacuum): from 73 s (2 k-points) to 1.9 min (4 k-points) on 16 vCPUs (AMD EPYC), summing to 5.0 min.", "Together these used 26 vCPU-hours.", "These runs were for 3 cuts of its faces together."]}}